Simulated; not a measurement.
{"reaction": "[La(SiMe3)3]2 → 2 La(SiMe3)3", "what": "Splitting the dimer of tris(trimethylsilyl)lanthanum, in the gas", "ligands": {"SiMe3": "trimethylsilyl"}, "about": "Each species is calculated as one uncharged molecule in vacuum, in its lowest form found, whatever its form in a real solid, liquid or vapour. Molecules are chosen to fill series, and some have never been made.", "series": ["Splitting the dimer of M(SiMe3)3, in the gas", "Splitting the dimer of LaZ3, in the gas"], "method": {"program": "The DFT code, in Gaussian basis sets, with all electrons and scalar relativity (X2C).", "structures": "Shapes, conformers and spins were searched with the learned potential OrbMol-v2. The lowest few of each spin were then relaxed in PBE0-D3(BJ), which also gave the harmonic vibrations. That used x2c-TZVPPall on C and H, and the energies' basis on other atoms.", "energies": "Single points on those structures, each with a search for lower electronic states, in x2c-TZVPPall (quadruple zeta from K on) with added diffuse functions, and with no counterpoise correction. Open shells are unrestricted, and so is a singlet where that lowers it. Each species has the spin that is lowest in ωB97M-V, which is the main method. ωB97M(2) is a double hybrid.", "thermal_terms": "An ideal gas at 1 bar, of rigid rotors with PBE0-D3(BJ)'s unscaled harmonic vibrations. The entropy of modes under about 100 cm⁻¹ is damped by Grimme's formula. Only one conformer counts, so entropies and free energies of floppy molecules are rough. All the methods share these terms, and the spin–orbit shift.", "charges_and_bond_orders": "Intrinsic charges and spin populations come from the DFT code's own form of intrinsic atomic orbitals, and bond orders are Wiberg–Mayer indices in similar orbitals.", "spin_orbit_coupling": "Its shift is that of self-consistent two-component PBE0, in a triple-zeta basis with spin–orbit core potentials on heavy atoms. A light degenerate radical has its first-order lowering instead, and a free F, Cl or Br atom has its hydride's shift plus that lowering (an atom's from the DFT code's built-in PBE atom)."}, "check_against_measurements": "This reaction counts as unchecked, as the check had too few cases like it. On 20 measured enthalpies of splitting dimers (halides of Li, Na, K, Al, Ga, In, Sn and Fe, and Al2Me6), ωB97M-V is off by a mean of 5 kJ/mol (3.1%), and passes the marks that were set beforehand.", "check_of_the_search": "Of 139 random reactions that were searched again, with 2.5 times the effort and other random starts, 0 of 263 species and 2 of 32 saddles came out over 4 kJ/mol lower. The largest fall in a barrier was 41 kJ/mol (13%). The reaction enthalpies moved by a mean of 0.1 kJ/mol (0.04%). That leaves out 1 whose repeat hadn't ended.", "products_less_reactants": {"enthalpy_at_298_K_kJ_per_mol": {"ωB97M-V": 338.9, "PBE0-D3(BJ)": 347.8, "r²SCAN-D4": 327.8, "ωB97M(2)": 342.3}, "agreement": "The 4 values agree on its sign. They span 20 kJ/mol, or 6% of ωB97M-V's.", "its_parts_kJ_per_mol": {"ωB97M-V electronic energy": 348.5, "spin–orbit shift": -0.3, "PBE0-D3(BJ) zero-point energy": -10.1, "heating to 298 K": 0.8}, "PBE0-D3(BJ)_entropy_at_298_K_J_per_mol_K": 271, "ωB97M-V_Gibbs_energy_at_1_bar_kJ_per_mol": {"298 K": 258, "500 K": 203, "700 K": 150}, "D3(BJ)_dispersion's_part_of_PBE0's_value_kJ_per_mol": 107.2}, "ceilings_on_the_rate": {"method": "A rough ceiling, as no path was searched: the equilibrium constant, times the rate at which the two products would rejoin if every collision of hard spheres 5 Å across did so, and at most kT/h. A barrier to rejoining, a change of spin or the need to line up makes the real rate lower, perhaps by powers of ten. It's the forward rate alone, in the high-pressure limit, so a small molecule at a reactor's pressure can be far slower, and a surface far faster. The rates aren't checked against measurements, and an error of 10 kJ/mol changes one 8-fold at 300 °C. The methods share their entropies, whose error can be tenfold too, and isn't in the spread.", "200 °C": {"log10_of_the_rate_per_s": {"ωB97M-V": -14.1, "PBE0-D3(BJ)": -15.1, "r²SCAN-D4": -12.9, "ωB97M(2)": -14.5}, "spread_across_methods_in_powers_of_ten": 2.2, "in_ωB97M-V": {"set_by": "the products' parting", "ΔH_kJ_per_mol": 337, "log10_of_the_prefactor_of_exp(−ΔH/RT)_per_s": 23.1}}, "300 °C": {"log10_of_the_rate_per_s": {"ωB97M-V": -7.6, "PBE0-D3(BJ)": -8.4, "r²SCAN-D4": -6.6, "ωB97M(2)": -7.9}, "spread_across_methods_in_powers_of_ten": 1.8, "in_ωB97M-V": {"set_by": "the products' parting", "ΔH_kJ_per_mol": 335, "log10_of_the_prefactor_of_exp(−ΔH/RT)_per_s": 22.9}}, "400 °C": {"log10_of_the_rate_per_s": {"ωB97M-V": -3.1, "PBE0-D3(BJ)": -3.8, "r²SCAN-D4": -2.2, "ωB97M(2)": -3.4}, "spread_across_methods_in_powers_of_ten": 1.6, "in_ωB97M-V": {"set_by": "the products' parting", "ΔH_kJ_per_mol": 334, "log10_of_the_prefactor_of_exp(−ΔH/RT)_per_s": 22.8}}}, "species": [{"species": "[La(SiMe3)3]2", "name": "tris(trimethylsilyl)lanthanum dimer", "formula": "C18H54La2Si6", "spin": "singlet", "starts_relaxed": {"by the learned potential": 112, "by DFT, until clearly higher": 3}, "in_PBE0-D3(BJ)": {"bonds_to_the_centre": [{"ligand": "SiMe3", "count": 1, "binds": "bridging", "distances_Å": {"La–Si": [3.107, 3.128]}, "sum_of_those_bonds'_orders": 0.88, "ligand's_intrinsic_charge_e": -0.12}, {"ligand": "SiMe3", "count": 1, "binds": "bridging", "distances_Å": {"La–Si": [3.113, 3.192]}, "sum_of_those_bonds'_orders": 0.86, "ligand's_intrinsic_charge_e": -0.15}, {"ligand": "SiMe3", "count": 1, "distances_Å": {"La–Si": 2.97}, "bond_order": 0.77, "relaxed_force_constant_N_per_m": 70, "ligand's_intrinsic_charge_e": -0.3}, {"ligand": "SiMe3", "count": 1, "binds": "bridging", "distances_Å": {"La–Si": [3.042, 3.075]}, "sum_of_those_bonds'_orders": 0.87, "ligand's_intrinsic_charge_e": -0.07}, {"ligand": "SiMe3", "count": 1, "distances_Å": {"La–Si": 3.076}, "bond_order": 0.75, "relaxed_force_constant_N_per_m": 71, "ligand's_intrinsic_charge_e": -0.31}, {"ligand": "SiMe3", "count": 1, "binds": "bridging", "distances_Å": {"La–Si": [3.04, 3.058]}, "sum_of_those_bonds'_orders": 0.89, "ligand's_intrinsic_charge_e": -0.06}], "angles_degrees": {"Si–La–Si": [72, 73, 77, 79, 113, 117, 119, 120, 123, 128]}, "distance_between_the_centres_Å": 3.068, "bond_order_between_the_centres": 0.59, "centre's_charge_e": {"intrinsic": 0.48, "Bader": 1.49}, "dipole_moment_D": 0.42, "highest_filled_level_eV": -4.83, "orbital_gap_eV": 3.32, "zero_point_energy_kJ_per_mol": 1740.7, "entropy_at_298_K_J_per_mol_K": 1231, "strongest_harmonic_infrared_bands_[cm⁻¹,km/mol]": [[822, 288], [833, 254], [844, 717], [850, 324], [3023, 202]], "atoms_Å": "La 0.000 0.000 0.000; C 2.603 -3.192 -1.550; Si 0.815 -2.558 -1.604; C -0.125 -3.794 -0.514; C 0.248 -2.912 -3.409; H 2.982 -3.180 -0.525; H 3.291 -2.605 -2.159; H 2.642 -4.228 -1.901; H 0.087 -3.628 0.547; H 0.187 -4.816 -0.747; H -1.203 -3.727 -0.653; H 0.447 -3.964 -3.628; H 0.771 -2.358 -4.203; H -0.828 -2.764 -3.559; C -0.312 2.921 -3.436; Si -0.757 2.677 -1.565; C -2.552 3.297 -1.455; C 0.223 4.068 -0.734; H -0.909 2.382 -4.185; H 0.748 2.736 -3.659; H -0.479 3.978 -3.655; H -3.277 2.634 -1.928; H -2.643 4.284 -1.918; H -2.847 3.403 -0.407; H 0.018 4.114 0.337; H -0.066 5.030 -1.168; H 1.298 3.947 -0.859; C 0.711 2.020 2.384; Si 0.306 0.217 2.946; C 1.862 -0.361 3.869; C -1.043 0.436 4.261; H -0.200 2.577 2.140; H 1.377 2.099 1.511; H 1.217 2.571 3.183; H 2.734 -0.379 3.212; H 2.089 0.299 4.713; H 1.729 -1.372 4.261; H -1.325 -0.528 4.690; H -1.946 0.881 3.835; H -0.703 1.079 5.078; La -0.013 0.054 -3.068; C -3.044 0.007 -3.156; Si -2.478 -0.917 -1.572; C -3.408 -2.557 -1.642; C -3.158 -0.004 -0.038; H -2.620 1.008 -3.301; H -4.126 0.159 -3.126; H -2.839 -0.579 -4.061; H -3.325 -3.101 -0.699; H -3.032 -3.208 -2.434; H -4.471 -2.381 -1.830; H -4.228 0.196 -0.144; H -2.692 0.974 0.133; H -3.037 -0.611 0.866; C 1.621 0.194 -6.972; Si -0.082 0.001 -6.142; C -1.153 1.381 -6.901; C -0.805 -1.609 -6.859; H 2.085 1.149 -6.709; H 1.531 0.159 -8.063; H 2.309 -0.599 -6.669; H -0.754 2.372 -6.670; H -1.191 1.285 -7.992; H -2.181 1.344 -6.531; H -1.823 -1.787 -6.502; H -0.844 -1.561 -7.953; H -0.206 -2.481 -6.585; C 3.001 0.058 -3.196; Si 2.480 0.899 -1.547; C 3.441 2.524 -1.581; C 3.213 -0.069 -0.070; H 2.861 0.726 -4.054; H 4.070 -0.169 -3.153; H 2.522 -0.900 -3.437; H 3.092 3.185 -2.376; H 4.505 2.333 -1.746; H 3.342 3.060 -0.635; H 4.103 -0.622 -0.380; H 2.568 -0.827 0.398; H 3.510 0.631 0.715"}}, {"species": "La(SiMe3)3", "name": "tris(trimethylsilyl)lanthanum", "formula": "C9H27LaSi3", "spin": "singlet", "starts_relaxed": {"by the learned potential": 32, "by DFT, until clearly higher": 3}, "in_PBE0-D3(BJ)": {"bonds_to_the_centre": [{"ligand": "SiMe3", "count": 2, "distances_Å": {"La–Si": 2.875}, "bond_order": 0.83, "relaxed_force_constant_N_per_m": 104, "ligand's_intrinsic_charge_e": -0.2}, {"ligand": "SiMe3", "count": 1, "distances_Å": {"La–Si": 3.049}, "bond_order": 0.83, "relaxed_force_constant_N_per_m": 71, "ligand's_intrinsic_charge_e": -0.31}], "angles_degrees": {"Si–La–Si": [113, 118, 122]}, "centre's_charge_e": {"intrinsic": 0.74, "Bader": 1.64}, "dipole_moment_D": 2.26, "highest_filled_level_eV": -5.14, "orbital_gap_eV": 3.77, "zero_point_energy_kJ_per_mol": 865.3, "entropy_at_298_K_J_per_mol_K": 751, "strongest_harmonic_infrared_bands_[cm⁻¹,km/mol]": [[816, 176], [845, 368], [853, 229], [3030, 99], [3112, 104]], "atoms_Å": "La 0.000 0.000 0.000; C -2.055 3.563 -1.110; Si -1.000 2.101 -1.689; C -0.638 2.362 -3.529; C 0.746 2.480 -0.840; H -2.165 3.568 -0.023; H -3.058 3.500 -1.539; H -1.621 4.521 -1.412; H 0.104 1.649 -3.895; H -1.548 2.216 -4.116; H -0.268 3.372 -3.729; H 1.069 3.463 -1.187; H 0.715 2.556 0.262; H 1.570 1.794 -1.114; C -1.007 2.339 3.311; Si -0.007 0.761 2.952; C 1.754 1.121 3.576; C -0.698 -0.556 4.142; H -2.060 2.219 3.045; H -0.623 3.194 2.748; H -0.960 2.596 4.375; H 2.406 0.249 3.473; H 1.740 1.401 4.635; H 2.217 1.943 3.023; H -0.641 -0.207 5.178; H -0.135 -1.491 4.078; H -1.745 -0.785 3.928; C 0.295 -2.781 -0.423; Si 1.982 -1.871 -0.922; C 2.271 -2.482 -2.691; C 3.247 -2.748 0.181; H 0.024 -2.719 0.643; H 0.456 -3.844 -0.614; H -0.589 -2.517 -1.025; H 1.482 -2.146 -3.367; H 2.322 -3.574 -2.740; H 3.215 -2.086 -3.073; H 3.248 -3.830 0.017; H 4.251 -2.376 -0.032; H 3.052 -2.564 1.240"}}], "notes_on_the_results": {"remarks": ["The dimer is bridged by 4 SiMe3."]}, "run_times": ["search over shapes, conformers and spins, with the learned potential OrbMol-v2, 2 runs (40 to 80 atoms): 301 to 3,836 s each on 4 vCPUs (AMD EPYC).", "PBE0-D3(BJ) relaxations and vibrations, in the DFT code (80 atoms): 233 s on one H200.", "single points in four functionals, with PBE0's charges and bond orders, in the DFT code (80 atoms): 76 s on one H200.", "PBE0-D3(BJ) relaxations and vibrations, in the DFT code (40 atoms): 1,122 s on 16 vCPUs (AMD EPYC).", "single points in four functionals, with PBE0's charges and bond orders, in the DFT code (40 atoms): 732 s on 16 vCPUs (AMD EPYC).", "PBE0 single points without and with spin–orbit coupling, in the DFT code (80 atoms): 154 s on 32 vCPUs (Intel Xeon).", "PBE0 single points without and with spin–orbit coupling, in the DFT code (40 atoms): 53 s on 16 vCPUs (AMD EPYC)."]}